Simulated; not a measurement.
{"formula": "Ba3MgSn", "space_group": "P2_1/c", "property": "Mössbauer parameters", "of": {"nucleus": "119Sn"}, "method": {"name": "r²SCAN", "program": "dft", "known_error": "In our tests its isomer shifts missed 27 measured ones by 0.12 mm/s on average, and its splittings were typically a quarter off, and too large for tin(II)."}, "notes": ["The parameters are for atoms at rest. Velocities are for the γ ray of 23.87 keV. The splitting has the sign of eQVzz, for the excited level's tabulated quadrupole moment Q of −132 mb (Stone, IAEA, INDC(NDS)-0833, 2021).", "The isomer shift is against CaSnO₃ or SnO₂, from the density at the nucleus by a straight line that is fitted to the measured shifts of 27 sites. How well it ranks similar crystals hasn't been tested.", "Spin–orbit coupling is left out, which can move the gradients at and beside Sn. In our tests it moved some heavy elements' by next to nothing, and Bi's in Bi₂Se₃ by over half."], "caution": "The crystal's structure or ground state is in some doubt; see the notes after the results.", "values": {"sites": {"Sn": {"isomer_shift_mm_per_s": 1.89, "quadrupole_splitting_mm_per_s": -0.41, "Vzz_1e21_V_per_m2": 4.65, "asymmetry": 0.64, "Vzz_axis": "at 21° to its shortest bond (to Mg)"}}}, "structure": {"cell": {"a": 9.116, "b": 8.986, "c": 11.547, "beta": 114.21}, "sites": [["Ba", "4e", 0.1555, 0.1564, 0.4333], ["Ba", "4e", 0.2343, 0.5338, 0.6688], ["Ba", "4e", 0.2948, 0.5166, 0.276], ["Mg", "4e", 0.4335, 0.6725, 1.021], ["Sn", "4e", 0.0743, 0.7292, 0.8884]], "relaxed_in": "r²SCAN", "starting_structure": "a calculated one from the Alexandria database"}, "ground_state": {"method": "r²SCAN", "program": "dft", "energy_above_hull_meV_per_atom": 59, "magnetic_order": "none"}, "notes_on_the_results": {"notes": ["By Löwdin's projections, Sn's valence shell holds 1.42 s and 3.37 p electrons, of which the p orbital along the axis of Vzz holds 1.13 electrons, and the two across it 1.12 each on average. These counts move charge from anions to cations, so they compare only between sites with like neighbours, and to about 0.03 electron. In our tests an imbalance of under 0.2 electron followed the gradient poorly. In a few test crystals an s electron was worth about +3.6 mm/s of shift, and a p electron −0.4.", "The remaining notes are on the crystal's structure and ground state.", "The crystal's relaxation moved far from the starting structure."]}, "run_times": {"this_property": ["r²SCAN single point with electric field gradients, 2 runs (20 atoms): 29 s (120 k-points) and 45 s (216 k-points) on 16 vCPUs (Intel Xeon).", "r²SCAN single point (20 atoms, 120 k-points): 61 s on 16 vCPUs (Intel Xeon).", "Together these used 36 vCPU-minutes."]}}